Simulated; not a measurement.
{"formula": "Ba2HgS5", "space_group": "Pnma", "property": "refractive index and optical absorption", "method": {"name": "r²SCAN+rVV10 by independent particles, moved to HSE06's gap, without excitons, local fields, phonons or spin–orbit coupling", "program": "dft", "known_error": "In our tests on 54 crystals with direct gaps over 1.2 eV, it missed the refractive index measured below the gap by 3% on average, while Abbe numbers were about a quarter too high, and absorption near the edge was often only half the measured."}, "notes": ["Local fields, which are strong in a molecule or a molecular ion, would lower the index most along its bonds, and can halve the birefringence. If p, d or f levels of Hg form a band edge, spin–orbit coupling mixes them, which can brighten a weak or forbidden transition, though not one that parity forbids, and can shrink the spread between polarisations.", "The onsets share the error of HSE06's gap. In our tests on 150 semiconductors to which it gave 1 to 4 eV, HSE06 missed the measured gap by 0.3 eV on average, and was up to about 1 eV too narrow in ionic ones.", "Coordinates of k are in the reciprocal axes of the conventional cell.", "The remaining notes are on the crystal's structure and ground state.", "The gap in r²SCAN+rVV10 is typically 20 to 30% too narrow, by our tests."], "values": {"refractive_index_at_long_wavelengths": 2.26, "electronic_permittivity": 5.11, "refractive_index_at_589_nm": 2.37, "refractive_index_at_589_nm_by_polarisation": {"along a": 2.42, "along b": 2.41, "along c": 2.28}, "birefringence_at_long_wavelengths": 0.121, "birefringence_at_589_nm": 0.137, "abbe_number": null, "onset_of_direct_absorption_at_1_per_μm_eV": 2.83, "onset_above_band_gap_eV": 0.15, "onset_of_direct_absorption_at_10_per_μm_eV": 4.09, "direct_absorption_at_589_nm_per_μm": 0, "efficiency_of_an_ideal_solar_cell_0.5_μm_thick_by_direct_absorption_percent": 6.2}, "structure": {"cell": {"a": 12.203, "b": 8.611, "c": 8.334}, "sites": [["Ba", "8d", 0.1878, 0.0067, 0.1431], ["Hg", "4c", 0.4915, 0.25, 0.9845], ["S", "4c", 0.1771, 0.25, 0.4448], ["S", "4c", 0.3056, 0.25, 0.9097], ["S", "4c", 0.4725, 0.25, 0.4296], ["S", "8d", 0.068, 0.5499, 0.8024]], "relaxed_in": "r²SCAN+rVV10", "starting_structure": "a measured one from the Crystallography Open Database"}, "ground_state": {"method": "r²SCAN+rVV10", "program": "dft", "energy_above_hull_meV_per_atom": 0, "magnetic_order": "none"}, "notes_on_the_results": {"notes": ["Every transition is moved up by 0.77 eV, which makes the least direct gap 2.68 eV, as in HSE06. That is also its band gap, to within 0.02 eV.", "The transition across r²SCAN+rVV10's least direct gap, at a point near k = (0, 0, 0.42), is weak: its Kane energy 2|p|²/m is 0.11 eV, as a mean over polarisations (0.20 along a, 0.00 along b and 0.11 along c). That is summed over the 2 transitions within about 0.03 eV of the lowest. The first transition at that point whose mean Kane energy is 1 eV or more lies 2.00 eV higher.", "Some polarisation reaches 1 per μm at 2.73 eV, and at 2.90 eV all of them do, a spread of 0.17 eV. By axis, it is first reached at 2.73 eV along a, 2.90 eV along b and 2.79 eV along c.", "Up to 10 eV, the mean ε₂, smoothed by 0.1 eV, has peaks of 7.9 at 6.2 eV and 6.8 at 7.8 eV.", "The mean index rises by 0.0957 from 656 to 486 nm, for an Abbe number of 14.3, which doesn't count, since the crystal absorbs at or near those wavelengths.", "Sunlight (AM1.5G) offers 4.3 mA/cm² above the band gap of 2.67 eV, of which a film 500 nm thick on a mirror, with no reflection at its front, absorbs 2.8. With only the radiative loss of a perfect absorber with that gap, a film's efficiency would be 6.2%."]}, "run_times": {"this_property": ["HSE06 single point with band energies (32 atoms, 12 k-points, bands at 7 k-points): 34 s on 32 vCPUs (AMD EPYC).", "r²SCAN+rVV10 single point with independent-particle optics, 2 runs (32 atoms, 24 k-points): 28 s (1 k-point for the optics, 98 empty bands) and 8.1 min (196 empty bands, k·p interpolation between the k-points) on 16 vCPUs (AMD EPYC).", "Together these used 2.6 vCPU-hours."]}}